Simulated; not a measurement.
{"formula": "Sc2Mn3Fe", "space_group": "Cmcm", "property": "magnetocrystalline anisotropy and orbital moments", "method": {"name": "r²SCAN with spin–orbit coupling, in the projected form, by second variation, summed by tetrahedra, without the spins' canting", "program": "dft", "known_error": "On 20 ferromagnetic metals in our tests, given their measured structures and orders, it had the measured easy direction for 16 and the anisotropy constant within a factor of two for 10, but another order can reverse its sign. r²SCAN has no unique form for spins that can tilt. On 60 random magnets with small cells, in the DFT code but with smearing, older PAW data and coarser k-meshes, the spin–orbit part in its multicollinear form, which we trust less, differed from the projected form's by a median of 21%, and had the other sign for 6."}, "notes": ["The anisotropy field is 2K/M, the magnetic hardness is √(K/μ₀M²), and the bound on the energy product is for a coercivity as large as that field.", "The remaining notes are on the crystal's structure and ground state.", "r²SCAN puts the magnetic metals Cr, Fe and Co too low in energy beside many of their compounds, so one that has been made can seem unstable, most of all where that element is among its competing phases.", "A non-collinear magnetic order, of which none was calculated, may be lower.", "r²SCAN can give a metal moments that are too large, or that the real one lacks, and can choose the wrong order.", "r²SCAN's large moments on Mn made several metals' volumes over 5% too large in our tests."], "caution": "The crystal's structure or ground state is in some doubt; see the notes after the results.", "values": {"anisotropy_constant_MJ_per_m3": 0.45, "anisotropy_energy_meV_per_magnetic_atom": 0.068, "easy_axis": "a", "hard_axis": "b", "direction_is_clear_of_the_k_point_error": true, "anisotropy_field_T": 2.7, "magnetic_hardness_parameter": 1.8, "bound_on_the_energy_product_kJ_per_m3": 35, "spin_magnetisation_T": 0.42, "orbital_moments_μB": {"spins along a": {"Sc": -0.003, "Mn2": 0.005, "Mn1": 0.009, "Fe": 0.044}, "spins along c": {"Sc": -0.004, "Mn2": 0.005, "Mn1": 0.013, "Fe": 0.046}}}, "structure": {"cell": {"a": 5.31, "b": 8.63, "c": 8.369}, "sites": [["Sc", "8f", 0, 0.3383, 0.0615], ["Mn", "4c", 0, 0.8407, 0.25], ["Mn", "8g", 0.2484, 0.0957, 0.25], ["Fe", "4a", 0, 0, 0]], "relaxed_in": "r²SCAN", "starting_structure": "a calculated one from the Alexandria database"}, "ground_state": {"method": "r²SCAN", "program": "dft", "energy_above_hull_meV_per_atom": 70, "magnetic_order": "ferrimagnetic", "kind_of_order_is_decided_in_this_method": false}, "notes_on_the_results": {"notes": ["In the calculated order, spins are opposed in all of the Mn1–Mn2 pairs at 2.50 Å and in all of the Fe–Mn1 pairs at 2.50 Å. An element's sites are numbered as they come in the structure. The real crystal's pattern can be another.", "Spin–orbit coupling is added to the collinear state by second variation. In r²SCAN the spin moments within atomic spheres are Sc −0.47, Mn2 3.10, Mn1 −3.38, Fe 2.40 μB. The magnetic atoms are taken to be those of Mn2, Mn1 and Fe.", "The easiest direction is a. Spins along c cost 0.068 meV per magnetic atom more, and along b, the hardest, 0.082. The barrier between the first two is K = 0.45 MJ/m³, to within about 0.04 from the k-points and how they are summed.", "In meV per magnetic atom, the energy along c less that along a is made of +0.041 from spin–orbit coupling in second variation with smearing, +0.011 from removing the smearing and +0.016 from the dipolar fields between the atoms (without a sample's shape). Half the change in each element's spin–orbit energy is Sc −0.005, Mn +0.058, Fe −0.012. That splits what two elements cause together equally between them, and would add up to the first part if second order were exact.", "Orbital moments are means over a site's atoms, projected on orthogonalised (Löwdin) atomic orbitals, in second variation, and positive where parallel to the atom's spin.", "The dipolar part is summed over the spin density of the run without spin–orbit coupling. It leaves out each atom's field on itself, taking an atom to be all the points that lie nearest to it. With touching spheres as the atoms, it would be +0.015 meV per magnetic atom, in place of +0.016.", "In its projected form, r²SCAN sees the spin density only along the direction that is being tested, so a tilt of the spins away from that direction has no exchange field. Symmetry lets the spins cant when they lie along some of these directions. The projected form leaves out the energy of that canting, which can exceed the whole anisotropy, and reverse its sign.", "The finest k-mesh has 1,440 points. The directions' energies are summed on it by tetrahedra, which have no smearing but converge more slowly with the k-mesh. The density, the spin and orbital moments and the elements' shares have a Gaussian smearing of 0.1 eV. The PAW data and the cutoff, of 561 eV, are the defaults of the DFT code.", "The anisotropy is for 0 K, and includes the dipolar energy. We haven't tested the orbital moments against measurements. The anisotropy belongs to the distorted crystal, and can be quite different in space group P6_3/mmc, with which the relaxation began.", "The remaining notes are on the crystal's structure and ground state.", "The crystal's relaxation began in space group P6_3/mmc with 12 atoms in the primitive cell, and didn't keep that symmetry.", "The magnetic order is undecided, since the lowest states are too close to rank with confidence."]}, "run_times": {"this_property": ["r²SCAN single point (12 atoms, 180 k-points, spin-polarised): 84 s on 4 vCPUs (Intel Xeon).", "NumPy and SciPy, dipolar sum over the spin density: 17 s on 4 vCPUs (Intel Xeon).", "r²SCAN single point with force-theorem magnetic anisotropy, continued from the converged state (12 atoms, 180 k-points, 1,440-point k-mesh for the non-self-consistent bands, spin-polarised): 14 min on 4 vCPUs (Intel Xeon).", "Together these used 62 vCPU-minutes."]}}